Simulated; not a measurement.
{"formula": "ZnCrO(PO4)", "space_group": "C2/c", "property": "magnetic ground state among collinear orders", "method": {"name": "r²SCAN+U (U = 1 eV on Cr)", "program": "dft", "known_error": "On oxides and halides with a U in our tests, it told rightly whether a magnet has a net moment or is an antiferromagnet in 158 of 184, missed measured ordered moments by 0.3 μB on average, and gave an order to 10 of 11 that really have none. Its competing phases and elements may have used one too. Put on one zero, their energies agreed within 0.13 meV per atom in nine of ten, but about one magnetic run in fifty ended in another state."}, "notes": ["The moments are spins alone, and a site's is that within a sphere whose radius is about 0.4 of its atom's shortest bond.", "In our tests on oxides, the gap in r²SCAN with a U missed measured ones by 0.5 eV on average, and was about as often too wide as too narrow."], "caution": "Some of these results are doubtful; see the notes after them.", "values": {"magnetic_order": "antiferromagnetic", "kind_of_order_is_decided_in_this_method": true, "net_moment_μB_per_formula_unit": 0.0, "site_moments_μB": {"Cr": [2.35, -2.35]}, "list_of_orders": [{"order": "the ground state's order (spins opposed in all of the Cr–Cr pairs at 3.56 Å, all at 5.37 Å and none at 5.42 Å)", "energy_meV_per_magnetic_atom": -18.3}, {"order": "spins opposed in all of the Cr–Cr pairs at 3.56 Å, half at 5.37 Å and half at 5.42 Å", "energy_meV_per_magnetic_atom": -17.1}, {"order": "spins opposed in all of the Cr–Cr pairs at 3.56 Å, none at 5.37 Å and all at 5.42 Å", "energy_meV_per_magnetic_atom": -17.0}, {"order": "spins opposed in half of the Cr–Cr pairs at 3.56 Å, all at 5.37 Å and half at 5.42 Å", "energy_meV_per_magnetic_atom": -9.8}, {"order": "parallel spins", "energy_meV_per_magnetic_atom": 0}]}, "structure": {"cell": {"a": 7.211, "b": 7.954, "c": 7.12, "beta": 118.22}, "sites": [["Zn", "4e", 0, 0.3135, 0.25], ["Cr", "4a", 0, 0, 0], ["P", "4e", 0, 0.6479, 0.25], ["O", "4e", 0, 0.0842, 0.25], ["O", "8f", 0.0272, 0.2445, 0.5864], ["O", "8f", 0.1836, 0.4806, 0.8592]], "relaxed_in": "r²SCAN+U (U = 1 eV on Cr)", "starting_structure": "a calculated one from the Materials Project"}, "ground_state": {"method": "r²SCAN+U", "program": "dft", "energy_above_hull_meV_per_atom": 54}, "notes_on_the_results": {"notes": ["By their coarse meshes of k-points, the list's energies can be several meV off.", "The crystal's relaxation began in space group Cc with 16 atoms in the primitive cell, and ended within 0.03 Å of the higher symmetry of space group C2/c.", "Spins are opposed in all of the Cr–Cr pairs at 3.56 Å. The spins form alternating (1 0 −1) layers, 3.1 Å apart.", "This is the lowest state found from nine collinear starts. The list's distances and energies, per Cr, are from rougher runs with fewer k-points, on the structure relaxed from parallel spins. With the two compared states relaxed and with the full k-points, this state lies 19.1 meV per Cr below parallel spins. The list leaves out further states, from −8.3 up."]}}